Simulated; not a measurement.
{"material": "amorphous Si₀.₆Tb₀.₄O₁.₈ on monolayer WS₂", "family": "amorphous insulators on monolayer channels", "design": {"channel": "WS2", "host": "Si", "guest": "Tb", "share": 0.4, "nitrogen": 0}, "what": "one periodic stack of amorphous Si₀.₆Tb₀.₄O₁.₈ and monolayer WS₂, with two interfaces", "formula": "Tb16W12H8O76S24Si24", "method": "A stack is periodic, with one perfect trigonal prismatic sheet of 12 formula units between the two faces of a film of the insulator. The film was melted and quenched alone by the learned potential PET-MAD, with every mass set to 25 u, and four hydrogens on each face, which extra anions balance (two H₂O in an oxide). Restraints kept it within 21 Å, the anions apart, and each hydrogen on an anion near its face. That potential, with D3's dispersion, laid the sheet on the film and set the stack's height. Then r²SCAN+rVV10 relaxed its atoms for up to about eight steps at Γ, and r²SCAN at one other k-point lined up the sheet and the film's middle by the potentials at their atoms. The insulator's edges are medians over 6 cells of the glass alone, which PET-MAD quenched and r²SCAN relaxed. They are from PBE0 with 1/ε∞ of exact exchange, in one snapshot of PET-MAD's zero-point and 300 K vibrations. The sheet is cut from the 2H crystal, as r²SCAN+rVV10 relaxes that. Its edges are the free sheet's in HSE06, each moved as spin–orbit coupling moves r²SCAN's. The code is our DFT code, but for the crystal, the spin–orbit shifts and the glass's ε∞, which are VASP's.", "check_against_measurements": {"summary": "This method failed its check, against 20 barriers for holes by photoemission on MoS₂ and WS₂ of one or more layers. A change of insulator was 1.31 eV off (root mean square), where 0.5 was allowed and predicting no change gives 1.28. The values were 1.0 eV off, and the worst, one each of TiO₂ and ZnO, 2.5 eV. Three changes of channel on silica were 0.95 eV off, against 0.57. Six conduction edges by internal photoemission were from 0.4 eV too low to 1.4 eV too high. These figures are from before hydrogen was tethered to the anions in the melt. The channel's gap, which the barrier for electrons subtracts, is unchecked, as are the density, the permittivity and the bonds.", "properties": {}}, "known_limit": "Where our DFT code holds a lanthanide's 4f shell in the core, it uses pslibrary's PAW files with an added f projector. That projector was set by agreement with VASP, so a repeat in VASP isn't wholly independent.", "caveats": ["The barriers rest on the dipoles of the film's faces, which the potential and the assumed amount of hydrogen set, and the standard errors leave that out. The potential feels no long-range field, and nothing keeps a film unpolarised. So a stack's barriers are for the film's middle, between faces whose own can differ by 2 eV. An insulator that is grown on a sheet may meet it quite differently, and its screening of the sheet's gap isn't included.", "A stack has a gap if r²SCAN gives it over 0.3 eV at its one k-point. The others are averaged in, and the mean is unsound if they are the majority.", "The learned potential treated Tb as Y. DFT has Tb with its 4f shell in the core, so the edges leave out any 4f levels.", "By our own rule, a cell is partly crystallised if its cations' strongest Bragg peak is over half a perfect crystal's. Glassy ones have 0.15 to 0.4 of it, and some lie between.", "The hybrid's gaps of these glasses can miss those of real films by about 2 eV either way. Silica's is 9.9 eV against a measured 8.9 (Afanas'ev and Stesmans, 2000).", "The quick quench leaves defects in some films, such as molecules of water, or silicon with under four anions."], "against_photoemission": "This very pair wasn't compared. In the check's SiO₂ on monolayer WS₂, the barrier for holes is 0.97 eV above one group's measured value. In the check's SiO₂ on multilayer WS₂, the insulator's conduction edge over the channel's valence edge is 0.59 eV above one group's measured value, and the barrier for holes is 0.85 eV above one group's measured value. This design may miss by another amount.", "this_stack": {"electron_barrier_ev": 2.709, "hole_barrier_ev": 2.584, "r2scan_gap_at_one_k_point_ev": 2.41}, "mean_of_all_stacks": {"electron_barrier_ev": 2.504, "hole_barrier_ev": 2.789, "percent_with_a_gap": 100.0}, "partly_crystallised": false, "strongest_bragg_peak_of_the_cations": 0.178, "closest_pair_across_without_hydrogen": {"atoms": "S–O", "angstrom": 2.9}, "hydrogens_on_no_anion": 0, "oxygens_with_two_or_more_hydrogens": 1, "silicons_with_under_four_anions": 0, "quench_ps": 14.4, "structure_from_learned_potential": {"lattice_angstrom": [[10.97, 0.0, 0.0], [-5.485, 9.5, 0.0], [0.0, 0.0, 25.785]], "sites_fractional": [["W", 0.1621, 0.6477, 0.0612], ["S", 0.8262, 0.3119, 0.0004], ["S", 0.828, 0.3134, 0.1208], ["W", 0.328, 0.9803, 0.0599], ["S", 0.9966, 0.6461, 0.0006], ["S", 0.994, 0.6472, 0.1207], ["W", 0.1603, 0.1462, 0.0594], ["S", 0.8287, 0.8134, 0.9986], ["S", 0.8269, 0.813, 0.1186], ["W", 0.3287, 0.4805, 0.0597], ["S", 0.9944, 0.1477, 0.9988], ["S", 0.9941, 0.1462, 0.1201], ["W", 0.4949, 0.8134, 0.06], ["S", 0.1619, 0.4825, 0.0005], ["S", 0.1617, 0.4794, 0.1208], ["W", 0.495, 0.3134, 0.0595], ["S", 0.1613, 0.9792, 0.9987], ["S", 0.1607, 0.9804, 0.1202], ["W", 0.6604, 0.6458, 0.0591], ["S", 0.3279, 0.3133, 0.9991], ["S", 0.3277, 0.3132, 0.1198], ["W", 0.8279, 0.9807, 0.0591], ["S", 0.494, 0.6467, 0.9988], ["S", 0.495, 0.6467, 0.1201], ["W", 0.66, 0.1457, 0.0604], ["S", 0.3271, 0.8123, 0.9999], ["S", 0.3288, 0.8149, 0.1211], ["W", 0.8278, 0.4798, 0.0602], ["S", 0.4948, 0.1467, 0.9992], ["S", 0.4939, 0.1476, 0.1206], ["W", 0.9953, 0.8135, 0.0595], ["S", 0.6628, 0.4798, 0.9991], ["S", 0.6608, 0.4805, 0.1203], ["W", 0.9941, 0.3129, 0.0601], ["S", 0.6605, 0.9801, 0.9991], ["S", 0.6624, 0.98, 0.1205], ["Si", 0.2123, 0.6372, 0.6506], ["Si", 0.4321, 0.7378, 0.3388], ["O", 0.1008, 0.2771, 0.3526], ["O", 0.7379, 0.408, 0.8493], ["O", 0.6311, 0.904, 0.5651], ["O", 0.4803, 0.884, 0.3087], ["O", 0.6502, 0.5559, 0.6708], ["O", 0.4918, 0.4168, 0.8901], ["O", 0.9522, 0.8573, 0.796], ["O", 0.6428, 0.0511, 0.4803], ["O", 0.9712, 0.455, 0.9036], ["Si", 0.3601, 0.9669, 0.84], ["O", 0.547, 0.7693, 0.476], ["O", 0.9051, 0.6566, 0.8985], ["Si", 0.1308, 0.1874, 0.5048], ["O", 0.0719, 0.021, 0.511], ["O", 0.6789, 0.4328, 0.263], ["O", 0.1357, 0.1658, 0.6471], ["Tb", 0.3725, 0.4803, 0.5274], ["O", 0.4562, 0.1374, 0.451], ["O", 0.5004, 0.868, 0.7064], ["Si", 0.4862, 0.7172, 0.6978], ["Si", 0.6537, 0.6571, 0.6237], ["O", 0.1543, 0.9489, 0.5953], ["O", 0.5343, 0.1641, 0.5551], ["Tb", 0.855, 0.7901, 0.3924], ["O", 0.3312, 0.9887, 0.3501], ["Si", 0.1784, 0.9721, 0.3603], ["O", 0.567, 0.4717, 0.4794], ["O", 0.7343, 0.2928, 0.4442], ["Tb", 0.274, 0.2615, 0.7228], ["O", 0.187, 0.7152, 0.6994], ["O", 0.3591, 0.7316, 0.3984], ["O", 0.5244, 0.568, 0.5849], ["Tb", 0.266, 0.2354, 0.8603], ["O", 0.402, 0.8797, 0.5185], ["Tb", 0.7555, 0.3076, 0.5409], ["Si", 0.0631, 0.1507, 0.3914], ["O", 0.0706, 0.8433, 0.3948], ["Tb", 0.3447, 0.9337, 0.724], ["Tb", 0.0177, 0.272, 0.6286], ["O", 0.7975, 0.4483, 0.7193], ["O", 0.8187, 0.2023, 0.5906], ["O", 0.1315, 0.2915, 0.5495], ["O", 0.0825, 0.3091, 0.7239], ["O", 0.4264, 0.6083, 0.8545], ["O", 0.2355, 0.5563, 0.7883], ["Si", 0.7361, 0.5645, 0.4779], ["Tb", 0.3047, 0.0382, 0.5215], ["O", 0.9215, 0.0045, 0.3859], ["O", 0.1776, 0.3683, 0.8911], ["O", 0.4935, 0.6404, 0.7497], ["O", 0.8045, 0.7347, 0.4754], ["O", 0.557, 0.1581, 0.2923], ["Si", 0.5967, 0.131, 0.4382], ["Tb", 0.9617, 0.7999, 0.5436], ["Si", 0.5613, 0.9012, 0.5123], ["O", 0.7827, 0.5409, 0.4174], ["Si", 0.8931, 0.5261, 0.867], ["O", 0.773, 0.3685, 0.3433], ["Si", 0.6621, 0.4216, 0.686], ["O", 0.3419, 0.608, 0.6663], ["O", 0.2504, 0.051, 0.6937], ["O", 0.1068, 0.9611, 0.3036], ["O", 0.6208, 0.7658, 0.6587], ["Tb", 0.2252, 0.6004, 0.8716], ["O", 0.8197, 0.5308, 0.5221], ["Si", 0.8288, 0.4236, 0.4014], ["O", 0.3265, 0.8317, 0.8766], ["Si", 0.4663, 0.6836, 0.4251], ["O", 0.0803, 0.2227, 0.4496], ["O", 0.1618, 0.1296, 0.7844], ["O", 0.2536, 0.7324, 0.5991], ["O", 0.5045, 0.071, 0.6532], ["Si", 0.923, 0.1926, 0.7433], ["O", 0.3169, 0.066, 0.8732], ["O", 0.366, 0.1952, 0.6104], ["Tb", 0.4195, 0.3159, 0.4211], ["O", 0.6524, 0.3431, 0.6284], ["O", 0.9386, 0.9232, 0.2286], ["O", 0.2334, 0.8881, 0.7966], ["Si", 0.0032, 0.0185, 0.8067], ["O", 0.9006, 0.0726, 0.7845], ["Si", 0.6266, 0.3226, 0.3121], ["O", 0.3725, 0.5127, 0.4318], ["Tb", 0.1737, 0.4823, 0.3796], ["O", 0.3031, 0.2485, 0.498], ["O", 0.8066, 0.7471, 0.5999], ["O", 0.1478, 0.7856, 0.5159], ["O", 0.2606, 0.599, 0.5154], ["Si", 0.3829, 0.5516, 0.7961], ["Si", 0.2105, 0.0744, 0.6359], ["Si", 0.9909, 0.8416, 0.2665], ["O", 0.8441, 0.1238, 0.6888], ["O", 0.5262, 0.3107, 0.721], ["Si", 0.2535, 0.7322, 0.5355], ["O", 0.0426, 0.0411, 0.8691], ["O", 0.2032, 0.1215, 0.3878], ["O", 0.5659, 0.7292, 0.3714], ["O", 0.9898, 0.4775, 0.4074], ["Tb", 0.6617, 0.9991, 0.6401], ["O", 0.0427, 0.7434, 0.2383], ["O", 0.8585, 0.7249, 0.3043], ["O", 0.5896, 0.0677, 0.3818], ["Tb", 0.6639, 0.2778, 0.7823], ["Si", 0.4861, 0.0252, 0.3317], ["Si", 0.5121, 0.1908, 0.6157], ["O", 0.3178, 0.5956, 0.3137], ["O", 0.5198, 0.3367, 0.3499], ["O", 0.0165, 0.5954, 0.8219], ["Tb", 0.0347, 0.5116, 0.7445], ["O", 0.3578, 0.393, 0.7923], ["O", 0.4978, 0.0583, 0.8024], ["Tb", 0.0676, 0.8406, 0.8584], ["O", 0.0701, 0.4866, 0.6473], ["O", 0.8659, 0.2863, 0.7721], ["H", 0.8848, 0.8738, 0.1982], ["H", 0.6105, 0.418, 0.2367], ["H", 0.8022, 0.6313, 0.289], ["H", 0.1109, 0.7827, 0.2108], ["H", 0.4894, 0.5034, 0.88], ["H", 0.1015, 0.3108, 0.9142], ["H", 0.5827, 0.4286, 0.8797], ["H", 0.9338, 0.3557, 0.899]]}, "structure_after_r2scan": {"lattice_angstrom": [[10.97, 0.0, 0.0], [-5.485, 9.5, 0.0], [0.0, 0.0, 25.785]], "sites_fractional": [["W", 0.1203, 0.5934, 0.0635], ["S", 0.7878, 0.2609, 0.0013], ["S", 0.7864, 0.2588, 0.1231], ["W", 0.2878, 0.9269, 0.0608], ["S", 0.9547, 0.5937, 0.0031], ["S", 0.9531, 0.5936, 0.124], ["W", 0.1205, 0.0938, 0.061], ["S", 0.788, 0.7603, 0.0007], ["S", 0.7861, 0.7604, 0.1222], ["W", 0.2877, 0.4268, 0.0618], ["S", 0.9536, 0.0947, 0.0005], ["S", 0.9545, 0.0935, 0.1223], ["W", 0.4541, 0.7599, 0.0616], ["S", 0.1209, 0.4284, 0.0025], ["S", 0.1213, 0.4259, 0.1236], ["W", 0.4539, 0.2596, 0.0611], ["S", 0.1191, 0.9252, 0.0002], ["S", 0.1227, 0.9284, 0.1218], ["W", 0.6202, 0.5934, 0.0615], ["S", 0.2873, 0.2604, 0.0001], ["S", 0.2873, 0.2593, 0.1221], ["W", 0.7872, 0.9275, 0.0613], ["S", 0.4536, 0.5933, 0.0005], ["S", 0.4541, 0.5936, 0.1225], ["W", 0.6202, 0.0931, 0.0615], ["S", 0.2851, 0.7567, 0.001], ["S", 0.2889, 0.7625, 0.1229], ["W", 0.7877, 0.4269, 0.0628], ["S", 0.4545, 0.0933, 0.9999], ["S", 0.4536, 0.0932, 0.122], ["W", 0.9539, 0.7601, 0.0623], ["S", 0.6227, 0.4274, 0.0011], ["S", 0.619, 0.4261, 0.1227], ["W", 0.954, 0.2603, 0.0623], ["S", 0.62, 0.9265, 0.0004], ["S", 0.6207, 0.927, 0.1224], ["Si", 0.2245, 0.652, 0.6487], ["Si", 0.4495, 0.7562, 0.3389], ["O", 0.1207, 0.3003, 0.3478], ["O", 0.7469, 0.4198, 0.8499], ["O", 0.6365, 0.9193, 0.5657], ["O", 0.5003, 0.9023, 0.3082], ["O", 0.6772, 0.584, 0.671], ["O", 0.4976, 0.4271, 0.8901], ["O", 0.9635, 0.8701, 0.7927], ["O", 0.6549, 0.0751, 0.4827], ["O", 0.9777, 0.4654, 0.906], ["Si", 0.3686, 0.9755, 0.8428], ["O", 0.5709, 0.7959, 0.4746], ["O", 0.9151, 0.6692, 0.8991], ["Si", 0.1436, 0.2015, 0.5008], ["O", 0.0772, 0.0333, 0.5035], ["O", 0.7057, 0.4529, 0.2629], ["O", 0.1204, 0.1644, 0.6453], ["Tb", 0.3865, 0.4909, 0.5286], ["O", 0.4755, 0.1603, 0.4485], ["O", 0.5014, 0.8804, 0.7065], ["Si", 0.4945, 0.7324, 0.6983], ["Si", 0.6698, 0.6807, 0.6244], ["O", 0.1811, 0.9827, 0.5888], ["O", 0.5142, 0.1754, 0.5593], ["Tb", 0.8789, 0.8127, 0.3924], ["O", 0.3534, 0.0099, 0.3484], ["Si", 0.2002, 0.9924, 0.3585], ["O", 0.5824, 0.4842, 0.4805], ["O", 0.7517, 0.3137, 0.4443], ["Tb", 0.2836, 0.2798, 0.7186], ["O", 0.1923, 0.7263, 0.6971], ["O", 0.3798, 0.7537, 0.3989], ["O", 0.5418, 0.5852, 0.5857], ["Tb", 0.2729, 0.2479, 0.858], ["O", 0.4121, 0.8926, 0.5144], ["Tb", 0.7418, 0.3233, 0.5435], ["Si", 0.085, 0.1739, 0.3862], ["O", 0.0976, 0.8707, 0.397], ["Tb", 0.3431, 0.9446, 0.7257], ["Tb", 0.0177, 0.2848, 0.6243], ["O", 0.8103, 0.4604, 0.7175], ["O", 0.8146, 0.2179, 0.5885], ["O", 0.1401, 0.3012, 0.5462], ["O", 0.0893, 0.3265, 0.7208], ["O", 0.4355, 0.6196, 0.8539], ["O", 0.2489, 0.5745, 0.7866], ["Si", 0.7505, 0.5832, 0.4778], ["Tb", 0.3102, 0.0428, 0.5134], ["O", 0.9433, 0.0275, 0.3819], ["O", 0.1888, 0.3843, 0.8894], ["O", 0.5073, 0.6575, 0.7498], ["O", 0.8158, 0.7527, 0.4744], ["O", 0.5814, 0.1776, 0.2918], ["Si", 0.6159, 0.1527, 0.4373], ["Tb", 0.9738, 0.8187, 0.543], ["Si", 0.5743, 0.9205, 0.5118], ["O", 0.7989, 0.5601, 0.4177], ["Si", 0.9021, 0.5367, 0.8685], ["O", 0.7943, 0.3881, 0.344], ["Si", 0.6756, 0.4424, 0.6861], ["O", 0.3506, 0.6198, 0.6671], ["O", 0.2386, 0.05, 0.6925], ["O", 0.1224, 0.9685, 0.3023], ["O", 0.6288, 0.7841, 0.6588], ["Tb", 0.236, 0.6175, 0.8703], ["O", 0.8339, 0.5536, 0.5231], ["Si", 0.8473, 0.4442, 0.4022], ["O", 0.3562, 0.8507, 0.8801], ["Si", 0.4874, 0.7054, 0.4251], ["O", 0.1082, 0.2496, 0.4443], ["O", 0.174, 0.143, 0.7809], ["O", 0.2782, 0.7537, 0.5982], ["O", 0.5058, 0.0919, 0.6568], ["Si", 0.9304, 0.2084, 0.7404], ["O", 0.3125, 0.068, 0.874], ["O", 0.372, 0.2354, 0.6248], ["Tb", 0.4357, 0.3375, 0.4192], ["O", 0.6559, 0.3608, 0.6278], ["O", 0.9486, 0.9174, 0.228], ["O", 0.2399, 0.8837, 0.8007], ["Si", 0.0135, 0.0317, 0.8018], ["O", 0.9104, 0.0818, 0.7775], ["Si", 0.6499, 0.3419, 0.3116], ["O", 0.3955, 0.5346, 0.4324], ["Tb", 0.1912, 0.4993, 0.3823], ["O", 0.3156, 0.2591, 0.4967], ["O", 0.8211, 0.7765, 0.5995], ["O", 0.1559, 0.7914, 0.5161], ["O", 0.277, 0.6124, 0.5147], ["Si", 0.394, 0.566, 0.7953], ["Si", 0.2117, 0.09, 0.6353], ["Si", 0.0072, 0.8432, 0.2667], ["O", 0.846, 0.1461, 0.6864], ["O", 0.5386, 0.3342, 0.721], ["Si", 0.2674, 0.7447, 0.5348], ["O", 0.0479, 0.0574, 0.8645], ["O", 0.2248, 0.1447, 0.3825], ["O", 0.5833, 0.7471, 0.3706], ["O", 0.0088, 0.501, 0.4087], ["Tb", 0.6591, 0.0158, 0.6407], ["O", 0.0609, 0.7445, 0.2406], ["O", 0.8794, 0.7315, 0.3069], ["O", 0.6102, 0.0849, 0.3818], ["Tb", 0.6724, 0.2907, 0.7821], ["Si", 0.5087, 0.0446, 0.3311], ["Si", 0.5064, 0.2107, 0.6205], ["O", 0.3319, 0.6143, 0.3149], ["O", 0.5423, 0.357, 0.3487], ["O", 0.026, 0.6027, 0.8235], ["Tb", 0.0445, 0.5254, 0.7446], ["O", 0.3646, 0.4063, 0.79], ["O", 0.4988, 0.0744, 0.8026], ["Tb", 0.0718, 0.8565, 0.8586], ["O", 0.0836, 0.5038, 0.6401], ["O", 0.8755, 0.2985, 0.7729], ["H", 0.8818, 0.8618, 0.2015], ["H", 0.6493, 0.4329, 0.2321], ["H", 0.8199, 0.637, 0.2924], ["H", 0.1199, 0.7759, 0.2103], ["H", 0.4968, 0.5149, 0.8804], ["H", 0.0971, 0.3241, 0.904], ["H", 0.5901, 0.4402, 0.8816], ["H", 0.9262, 0.3647, 0.9095]]}, "definitions": "The barrier for holes is the channel's valence edge less the insulator's, and that for electrons is the insulator's conduction edge less the channel's. By our own rule, the glass's valence edge passes over one filled level for every 20 anions, which in oxides usually puts it 0.2 to 0.7 eV under the highest, and with nitrogen can put it further. Its conduction edge passes over up to as many empty levels that are spread over fewer than ten atoms.", "run_times": ["r²SCAN and HSE06 on the channel in our DFT code, 2 runs (3 to 12 atoms): 22 to 28 s each on 16 vCPUs (AMD EPYC, Intel Xeon).", "melt, quench and vibrations of the glass with PET-MAD, 6 runs (112 atoms): 1,760 to 2,272 s each on 4 vCPUs (AMD EPYC, Intel Xeon).", "r²SCAN relaxation of the glass in our DFT code, 6 runs (112 atoms): 105 to 449 s each on 16 vCPUs (AMD EPYC, Intel Xeon).", "levels of the glass in our DFT code, once with HSE06 and twice with dielectric-dependent PBE0, 6 runs (112 atoms): 232 to 529 s each on 16 vCPUs (AMD EPYC, Intel Xeon).", "melt and quench of the film with PET-MAD, 16 runs (124 atoms): 1,040 to 4,933 s each on 4 vCPUs (AMD EPYC, Intel Xeon).", "relaxation of the sheet on the film with PET-MAD and D3, 16 runs (160 atoms): 317 to 821 s each on 4 vCPUs (AMD EPYC, Intel Xeon).", "r²SCAN+rVV10 relaxation of the stack in our DFT code, 16 runs (160 atoms): 62 to 259 s each on 16 vCPUs (AMD EPYC, Intel Xeon)."]}